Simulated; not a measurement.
{"formula": "Zr3PS3", "space_group": "I4_132", "property": "orbital make-up of the electronic states", "method": {"name": "r²SCAN, with Löwdin's projections of the states", "program": "our DFT code", "known_error": "In our tests on 61 crystals, our DFT code and VASP agreed within 0.05 eV on a centre and 1 point on a share nine times in ten, but another choice of orbitals often changes a share by 10 to 60% of itself, and typically moves a centre by 0.1 eV, or by 0.3 for an early metal's d and 0.7 for a metal's p."}, "notes": ["Our DFT code projects the states on free atoms' orbitals, made orthogonal by Löwdin's method, and our own script averages over energy, so counts and shares are approximate.", "A shell's centre is the mean energy of the middle 80% of its filled states, over all its element's atoms, and its marks are the means around their 10% and 90% points. Its count includes its share of the bonds, so a formally empty shell has one too.", "Energies are from the valence-band top, and states are counted down to −17 eV. A shell may have gaps between its marks, so its centre is a mean and needn't be a level. Weight in a distant band can pull a mark far out, and the centre too.", "The shares of the highest filled and the lowest empty state are means over any states that are degenerate with them. Those within 0.3 eV can differ, since a flatter band nearby can outweigh that state.", "The rest of the states lies in shells that aren't named, such as most elements' outer s, or in no orbital, as between the atoms. Most metals' empty p shells aren't projected on, so their neighbours' counts and shares take in part of that weight."], "caution": "The crystal's structure or ground state is in some doubt; see the notes after the results.", "values": {"filled_shells": {"Zr 4d": {"electrons_per_atom": 3.0, "centre_eV": null, "lower_mark_eV": null, "upper_mark_eV": -0.5}, "P 3p": {"electrons_per_atom": 3.7, "centre_eV": -4.49, "lower_mark_eV": -6.0, "upper_mark_eV": -3.0}, "S 3p": {"electrons_per_atom": 4.6, "centre_eV": -4.09, "lower_mark_eV": -5.6, "upper_mark_eV": -2.4}}, "shares_within_0.3_eV_of_the_valence_band_top_percent": {"Zr 4d": 76, "S 3p": 17, "P 3p": 1, "the rest": 5}, "shares_within_0.3_eV_of_the_conduction_band_bottom_percent": {"Zr 4d": 79, "S 3p": 11, "P 3p": 3, "the rest": 7}, "shares_of_the_highest_filled_state_percent": {"Zr 4d": 77, "S 3p": 18, "P 3p": 1, "the rest": 5}, "shares_of_the_lowest_empty_state_percent": {"Zr 4d": 80, "S 3p": 10, "P 3p": 2, "the rest": 7}}, "structure": {"cell": {"a": 10.423}, "sites": [["Zr", "24g", 0.125, 0.12, 0.37], ["P", "8a", 0.125, 0.125, 0.125], ["S", "24h", 0.125, 0.3762, 0.8738]], "relaxed_in": "r²SCAN", "starting_structure": "a calculated one from the Alexandria database"}, "ground_state": {"method": "r²SCAN", "program": "our DFT code", "energy_above_hull_meV_per_atom": 0, "magnetic_order": "none"}, "notes_on_the_results": {"notes": ["Part of Zr 4d lies far down, among the s bands, which pull its lower mark down to −9.4 eV, and can pull its centre too, which comes out at −3.76 eV, so neither is given as a value.", "The remaining notes are on the crystal's structure and ground state.", "In r²SCAN, a gap as narrow as this crystal's is often half the real one, or less."]}, "run_times": {"this_property": ["Our DFT code, r²SCAN single point with density of states (28 atoms, 4×4×4 k-mesh, 8×8×8 k-mesh for the density of states): 50 s on 16 vCPUs (AMD EPYC)."]}}